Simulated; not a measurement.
{"formula": "NaCrSi2O6", "space_group": "C2/c", "property": "the elastic constants, and the bulk, shear and Young's moduli", "method": {"name": "small strains, starting from the crystal as relaxed in PBE", "program": "our DFT code", "run_in": "PBE", "as_run": ["Our DFT code strained the relaxed crystal, in PBE."], "in_general": "The cell is strained slightly along each independent direction, its atoms are relaxed, and the elastic constants are read from the stresses, in the ground state's own method and magnetic order. The moduli are Hill's means for a dense polycrystal at 0 K. They say how a perfect crystal gives at first, and nothing of when it yields or breaks. Our DFT code, VASP or ABINIT gives the forces and stresses, and our own scripts fit the constants to them. Outside our DFT code they also relax the atoms, and they correct VASP's stress for its cutoff."}, "notes": ["Our DFT code strained the relaxed crystal, in PBE."], "values": {"bulk_modulus_in_GPa": 118, "shear_modulus_in_GPa": 71, "Young's_modulus_in_GPa": 177}, "structure": {"cell": {"a": 9.717, "b": 8.791, "c": 5.33, "beta": 107.72}, "sites": [["Na", "4e", 0, 0.2015, 0.25], ["Cr", "4e", 0, 0.5927, 0.25], ["Si", "8f", 0.2079, 0.0916, 0.768], ["O", "8f", 0.1137, 0.4202, 0.1363], ["O", "8f", 0.1387, 0.2586, 0.6984], ["O", "8f", 0.1475, 0.0078, 0.9908]], "relaxed_in": "PBE", "starting_structure": "a measured one from the Crystallography Open Database"}, "notes_on_the_results": {"notes": ["Elastic constants in GPa (atoms relaxed under strains of about 1%, x along a and y in the plane of a and b): C₁₁ = 204, C₁₂ = 84.5, C₁₃ = 54.4, C₂₂ = 202, C₂₃ = 61.5, C₃₃ = 267, C₄₄ = 65.7, C₅₅ = 51.7, C₆₆ = 90.3, C₁₅ = 14.8, C₂₅ = 7.9, C₃₅ = 11.0, C₄₆ = −1.8.", "A polycrystal, by Hill's mean: bulk modulus 118 GPa, shear modulus 70.6 GPa, Young's modulus 177 GPa, Poisson's ratio 0.25."]}, "run_times": {"this_calculation": ["Our DFT code, PBE relaxation in a fixed cell for the elastic constants, 9 runs (20 atoms, 90 k-points, spin-polarised): from 15 s (2 steps) to 48 s (5 steps) on 16 vCPUs, summing to 4.8 min."]}}